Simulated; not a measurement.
{"formula": "MgHg4Se5", "space_group": "I-4m2", "property": "quasiparticle band gap", "method": {"name": "G₀W₀ from HSE06, without phonons or spin–orbit coupling", "program": "dft", "known_error": "In our tests on six crystals whose gaps in r²SCAN are too narrow to start from, G₀W₀ from HSE06 without spin–orbit coupling was 0.1 to 0.5 eV wider than the measured gap."}, "notes": ["Spin–orbit coupling on Hg can narrow the gap by tenths of an eV or more where its p or d states form a band edge, above all a degenerate one.", "The DFT code gives the quasiparticle levels, and our own scripts extrapolate them in plane waves and k-points and interpolate them onto a denser mesh of k-points."], "caution": "The crystal's structure or ground state is in some doubt; see the notes after the results.", "structure": {"cell": {"a": 4.322, "c": 30.379}, "sites": [["Mg", "2a", 0, 0, 0], ["Hg", "4e", 0, 0, 0.199], ["Hg", "4e", 0, 0, 0.403], ["Se", "2c", 0, 0.5, 0.25], ["Se", "4f", 0, 0.5, 0.0457], ["Se", "4f", 0, 0.5, 0.6481]], "relaxed_in": "r²SCAN+rVV10", "starting_structure": "a calculated one, made by putting other elements into a structure from the Materials Project or the Crystallography Open Database and relaxing it with the learned potential PET-OMat"}, "values": {"band_gap_eV": 0.56, "gap_type": "direct", "valence_top_at": "Γ", "conduction_bottom_at": "Γ", "least_direct_gap_eV": 0.56, "numerical_error_eV": 0.07, "quasiparticle_weight_at_valence_top": 0.72, "quasiparticle_weight_at_conduction_bottom": 0.75, "gap_between_the_same_states_in_HSE06_eV": 0.41, "gap_between_the_same_states_with_bare_exchange_eV": 5.0, "band_gap_with_spin_orbit_eV": null}, "ground_state": {"method": "r²SCAN+rVV10", "program": "dft", "energy_above_hull_meV_per_atom": 31, "band_gap_eV": 0.0, "band_gap_with_spin_orbit_eV": 0.0, "magnetic_order": "none"}, "notes_on_the_results": {"notes": ["On 49 k-points, with the screening and the empty bands cut off at 100 eV, G₀W₀'s gap is an unconverged 0.43 eV. Extrapolating the mesh, from 25 and 49 points, changes that by +0.04 eV. Extrapolating the basis, by runs with harder PAW files and cutoffs of up to 260 eV on a coarser mesh, and by a remainder that is fitted to higher cutoffs in small cells, changes it by +0.10 eV. The numerical error is about ±0.07 eV, mostly from the basis.", "The gap with spin–orbit coupling isn't given. The coupling's effect is taken from r²SCAN's band edges, and without a hybrid the crystal has hardly any gap.", "The remaining notes are on the crystal's structure and ground state.", "The ground state's bands, in r²SCAN+rVV10, touch or overlap only slightly, and that functional can close a real gap."]}, "run_times": {"this_property": ["G₀W₀@HSE06 quasiparticle energies with their ground state, 3 runs (10 atoms): from 38 s (2×2×2 k-mesh, 778 bands, 105 eV screening cutoff) to 77 s (2×2×2 k-mesh, 1,451 bands, 165 eV screening cutoff) on 16 vCPUs (AMD EPYC), summing to 3.1 min.", "G₀W₀@HSE06 quasiparticle energies with their ground state, 2 runs (10 atoms): 96 s (49 k-points, 729 bands, 100 eV screening cutoff) and 2.7 min (2×2×2 k-mesh, 2,786 bands, 260 eV screening cutoff) on 60 vCPUs (AMD EPYC).", "G₀W₀@HSE06 quasiparticle energies with their ground state (10 atoms, 2×2×2 k-mesh, 729 bands, 100 eV screening cutoff): 1.8 min on 4 vCPUs (AMD EPYC).", "r²SCAN+rVV10 single point with band energies (10 atoms, 243 k-points, bands at 9 k-points): 32 s on 4 vCPUs (AMD EPYC).", "r²SCAN single point, 2 runs (10 atoms): 13 s (49 k-points) and 38 s (324 k-points) on 4 vCPUs (AMD EPYC).", "r²SCAN single point with band energies, 2 runs (10 atoms, 243 k-points): 18 s (bands at 91 k-points) and 26 s (bands at 292 k-points) on 16 vCPUs (AMD EPYC).", "r²SCAN single point with band energies (10 atoms, 243 k-points, bands at 3 k-points): 25 s on 4 vCPUs (AMD EPYC).", "Together these used 5.5 vCPU-hours."]}}